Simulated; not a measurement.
{"formula": "C8H24F6N7NiP", "space_group": "P-1", "property": "surface energy and band edges", "of": {"face": "(0 1 0)", "termination": "2 H, with H at 0.14 Å and C3H at 1.14 Å beneath it as cut"}, "method": {"name": "r²SCAN+rVV10 on a slab, with HSE06 for the band edges that are marked so", "program": "dft", "known_error": "Magnets with a gap are untested, and on ten faces of other crystals ionisation energies were on average 0.8 eV too low in r²SCAN and 0.4 eV off in HSE06, and up to 1.7 and 1.1 too low."}, "notes": ["The slab was started in the crystal's magnetic order, and no other was tried at the face.", "Layers, chains or molecules can stay where the learned potential left them, with forces under the limit, so the outer atoms' moves are unsure.", "The moments are sizes, for each element's outermost atoms, however deep those lie. Each is within a sphere whose radius is about 0.4 of its atom's shortest bond, so a change in that bond at the face changes the value by that alone.", "The cut isn't flat, but goes round some atoms.", "The cut breaks no bond between nearest neighbours.", "The slab's atoms weren't shaken in DFT, so any distortion that orders the orbitals at the face may have been missed. In our tests with a U on six faces whose ions have a choice of orbitals, shaking lowered two surface energies, by 12 and 23%.", "The slab is bare and stoichiometric. A learned potential (PET-OMat) chose its cut and starting positions, from which r²SCAN+rVV10 relaxed it, with its middle held. A reconstruction may have been missed.", "The remaining notes are on the crystal's structure and ground state.", "r²SCAN makes azides too stable beside N₂. So an azide can seem stable though the real one would release energy by giving off N₂.", "Without a U, the gap in r²SCAN+rVV10 of a compound with moments on an open d shell can be several times too narrow.", "r²SCAN+rVV10 can choose the wrong magnetic order, or give one to a crystal that really has none."], "values": {"surface_energy_J_per_m2": 0.12, "ionisation_energy_eV": 4.26, "electron_affinity_eV": 1.66, "ionisation_energy_hse06_eV": 5.34, "electron_affinity_hse06_eV": 0.58, "gap_at_face_eV": 2.6, "tensile_surface_stress_averaged_over_directions_N_per_m": 0.1, "outer_atoms_move_out_from_slab_middle_A": {"H": 0.0}, "moment_within_spheres_of_topmost_atoms_μB": {"Ni": 1.59}, "their_moment_within_spheres_in_the_crystal_μB": {"Ni": 1.59}}, "structure": {"cell": {"a": 6.262, "b": 8.582, "c": 8.578, "alpha": 115.95, "beta": 91.28, "gamma": 109.91}, "sites": [["Ni", "1a", 0, 0, 0], ["C", "2i", 0.1098, 0.3744, 0.3381], ["C", "2i", 0.1371, 0.3829, 0.0626], ["C", "2i", 0.1651, 0.2784, 0.8741], ["C", "2i", 0.4436, 0.3586, 0.2165], ["P", "1f", 0.5, 0, 0.5], ["N", "1d", 0.5, 0, 0], ["N", "2i", 0.0232, 0.0757, 0.8008], ["N", "2i", 0.1915, 0.302, 0.1715], ["N", "2i", 0.298, 0.9407, 0.9579], ["H", "2i", 0.0437, 0.6334, 0.9379], ["H", "2i", 0.0781, 0.6734, 0.6908], ["H", "2i", 0.1405, 0.9521, 0.2517], ["H", "2i", 0.0892, 0.0005, 0.7012], ["H", "2i", 0.1156, 0.3357, 0.7941], ["H", "2i", 0.158, 0.3207, 0.4216], ["H", "2i", 0.1897, 0.5286, 0.4093], ["H", "2i", 0.2461, 0.534, 0.1226], ["H", "2i", 0.3449, 0.2953, 0.8692], ["H", "2i", 0.479, 0.2871, 0.2862], ["H", "2i", 0.5278, 0.5111, 0.3021], ["H", "2i", 0.4842, 0.6803, 0.9026], ["F", "2i", 0.2426, 0.8658, 0.4958], ["F", "2i", 0.4024, 0.1557, 0.5103], ["F", "2i", 0.4426, 0.9017, 0.2861]], "relaxed_in": "r²SCAN+rVV10", "starting_structure": "a measured one from the Crystallography Open Database", "slab": {"atoms": 282, "thickness_A": 21.3, "surface_cell": {"a": 10.51, "b": 10.73, "gamma": 107.7}}}, "ground_state": {"method": "r²SCAN+rVV10", "program": "dft", "energy_above_hull_meV_per_atom": 186, "magnetic_order": "antiferromagnetic"}, "notes_on_the_results": {"notes": ["The remaining notes are on the crystal's structure and ground state.", "Its volume ends 10% smaller than in the measured structure from which it began. The calculation leaves out thermal and zero-point expansion."]}, "run_times": {"this_property": ["The learned potential PET-OMat, first guess at the structure, which DFT may not use (94 atoms): 51 s on 4 vCPUs (AMD EPYC).", "The learned potential PET-OMat, screening and relaxations of candidate slabs, 8 runs: from 11 s (at most 96 atoms) to 39 min (at most 200 atoms, 8 faces) on 16 vCPUs (AMD EPYC), summing to 75 min.", "r²SCAN+rVV10 relaxation in a fixed cell, 3 runs (4 k-points, spin-polarised, cell with vacuum): from 1.8 min (188 atoms, 6 steps) to 4.2 min (188 atoms, 12 steps) on 16 vCPUs (AMD EPYC), summing to 9.3 min.", "r²SCAN+rVV10 single point, 12 runs (spin-polarised): from 18 s (94 atoms, 16 k-points) to 4.5 min (282 atoms, 9 k-points, cell with vacuum) on 16 vCPUs (AMD EPYC), summing to 21 min.", "r²SCAN+rVV10 single point, 2 runs (282 atoms, spin-polarised, cell with vacuum): 11 min (42 k-points) and 13 min (36 k-points) on 32 vCPUs (Intel Xeon).", "r²SCAN+rVV10 single point with band energies, 2 runs (spin-polarised): 17 s (94 atoms, 12 k-points, bands at 1 k-point) and 4.7 min (282 atoms, 4 k-points, bands at 14 k-points, cell with vacuum) on 16 vCPUs (AMD EPYC).", "HSE06 single point with band energies (94 atoms, 12 k-points, bands at 2 k-points, spin-polarised): 86 s on 32 vCPUs (AMD EPYC).", "HSE06 single point (188 atoms, 4 k-points, spin-polarised, cell with vacuum): 8.7 min on 16 vCPUs (AMD EPYC).", "Together these used 45 vCPU-hours.", "These runs were for 4 cuts of its faces together."]}}